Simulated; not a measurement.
{"formula": "SbSeI", "space_group": "Pnma", "property": "the electronic and static permittivities, Born charges and optical vibrations at Γ", "method": {"name": "the dielectric response, starting from the crystal as relaxed in B3LYP", "program": "our DFT code", "run_in": "B3LYP", "by_quantity": ["birefringence: B3LYP, of the electrons alone, at long wavelengths; in size", "refractive index: B3LYP, of the electrons alone, at long wavelengths"], "in_general": "Perturbation theory gives the electronic permittivity and, except in most magnets, the Born charges. Where it can't take the ground state's functional, another stands in. Harmonic vibrations give the ions' part. Against measurements, r²SCAN's electronic permittivity was typically 5% off (HSE06's 2%), at worst 31% high or 66% low, and the top frequency 3%. Across 120 crystals, r²SCAN's static permittivity was typically 4% off below 20, and 21% above. Our DFT code gives the electrons' response and force constants. A repeat uses VASP. Our own scripts take slopes where runs give only forces or Berry phases, impose symmetry and sum rules, find the modes, and apply Gonze and Lee's formulas.", "caveats": ["Our DFT code calculated the response to a field and the vibrations at Γ by perturbation theory in B3LYP, for the relaxed crystal. The force constants come from a coarser k-mesh than usual, and are corrected by the change that r²SCAN shows between the two. The field's k-mesh was a little too coarse. So the response is corrected by two thirds of the change that r²SCAN shows from that mesh to a converged one, since HSE06's electronic permittivity changed by about that share in our tests.", "Those differ slightly, which adds to the error of any difference between the runs, and can by itself fail a check."]}, "caution": "Some of these results are doubtful; see the notes after them.", "structure": {"cell": {"a": 10.14, "b": 4.286, "c": 12.522}, "sites": [["Sb", "4c", 0.0615, 0.25, 0.1245], ["Se", "4c", 0.3458, 0.25, 0.4894], ["I", "4c", 0.0673, 0.25, 0.723]], "relaxed_in": "B3LYP", "starting_structure": "a measured one from the Crystallography Open Database"}, "values": {"electronic_permittivity": 5.81, "static_permittivity": null, "refractive_index": 2.411, "birefringence": 1.147, "lowest_optical_vibration_at_Γ_in_cm⁻¹": -49, "highest_vibration_at_Γ_without_the_longitudinal_shift_in_cm⁻¹": 228, "highest_vibration_at_Γ_with_the_longitudinal_shift_in_cm⁻¹": 228}, "notes_on_the_results": {"notes": ["Our DFT code calculated the response to a field and the vibrations at Γ by perturbation theory in B3LYP, for the relaxed crystal. The force constants come from a coarser k-mesh than usual, and are corrected by the change that r²SCAN shows between the two. The field's k-mesh was a little too coarse. So the response is corrected by two thirds of the change that r²SCAN shows from that mesh to a converged one, since HSE06's electronic permittivity changed by about that share in our tests. Uncorrected, its mean is 5.79.", "Electronic permittivity ε∞, with the ions held: 3.47 along a, 9.06 along b and 4.91 along c, with a mean of 5.81. Well below the gap and above the vibrations, the mean gives a refractive index of 2.411, and the birefringence is 1.147.", "Born charges in e, as means over directions: Sb +3.62 (principal values +1.03, +2.69 and +7.14), Se −1.72 (principal values −3.68, −1.19 and −0.27), I −1.90 (principal values −3.46, −1.96 and −0.29).", "The static permittivity is too unsure to count as a result. A vibration at Γ is imaginary, at 49i cm⁻¹, so in B3LYP the crystal would distort, unless zero-point motion or heat holds it. The ions' response holds only at a minimum. Moving the atoms along the vibration at 49i cm⁻¹ would lower the space group to Pna2_1. From the electrons and the real vibrations alone, the static permittivity would be 4.78 along a, 11.8 along b and 11.9 along c, with a mean of 9.49.", "Optical vibrations at Γ, without the longitudinal shift, run from 49i to 228 cm⁻¹, and number 33. Other imaginary ones lie at 42i, 42i and 33i cm⁻¹, among others. The lowest one's kinetic energy is 61% Sb and 35% I, and the highest one's 58% Se and 41% Sb. With the field that a long polar wave brings, the highest frequency in any direction is 228 cm⁻¹."], "on_the_method": {"caveats": ["The static permittivity is too unsure to count as a result. A vibration at Γ is imaginary, at 49i cm⁻¹, so in B3LYP the crystal would distort, unless zero-point motion or heat holds it.", "Other imaginary ones lie at 42i, 42i and 33i cm⁻¹, among others.", "Its layers, chains or molecules are all but unbound in this functional, so its volume probably depends on where the relaxation stopped."]}}, "run_times": {"this_calculation": ["Our DFT code, B3LYP DFPT Γ-point phonons with their ground state (12 atoms, 6 k-points): 11 min on 16 vCPUs (AMD EPYC).", "Our DFT code, r²SCAN DFPT Γ-point phonons with their ground state (12 atoms, 6 k-points): 39 s on 4 vCPUs (AMD EPYC).", "Our DFT code, r²SCAN DFPT Γ-point phonons with their ground state (12 atoms, 32 k-points): 52 s on 16 vCPUs (Intel Xeon).", "Our DFT code, B3LYP single point (12 atoms, 8 k-points): 16 s on 16 vCPUs (AMD EPYC).", "Our DFT code, B3LYP DFPT permittivity and Born charges with their ground state, 2 runs (12 atoms): 3.8 min (8 k-points) and 3.1 h (63 k-points) on 32 vCPUs (AMD EPYC).", "Our DFT code, r²SCAN DFPT permittivity and Born charges with their ground state (12 atoms, 8 k-points): 2.8 min on 4 vCPUs (AMD EPYC).", "Our DFT code, r²SCAN DFPT permittivity and Born charges with their ground state (12 atoms, 63 k-points): 4.0 min on 16 vCPUs (AMD EPYC).", "Our DFT code, r²SCAN DFPT permittivity and Born charges with their ground state (12 atoms, 32 k-points, 32-point k-mesh for the density and further k-points of its own for the field's response): 49 s on 16 vCPUs (Intel Xeon).", "Together these used 105 vCPU-hours."]}}